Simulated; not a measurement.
{"formula": "Tl2CeMgSe4", "space_group": "P2/m", "property": "effective masses", "method": {"name": "r²SCAN+rVV10 without spin–orbit coupling or phonons, as the bare bands' conductivity masses, averaged over each edge's carriers at 300 K", "program": "The DFT code and BoltzTraP2 26.3.1"}, "notes": ["A carrier's mass is the harmonic mean over directions.", "The distance to the next band is the least at one k-point, among the states within 0.1 eV of the edge.", "A density-of-states mass gives the effective density of states at 300 K, and can lie under the conductivity mass where a band isn't parabolic.", "Spin–orbit coupling on its heavy atoms can change the masses markedly.", "Values are capped at 50 mₑ. A heavier mass is only rough, and the interpolation's noise can make it far too light.", "Coordinates of k are in the reciprocal axes of the conventional cell.", "The remaining notes are on the crystal's structure and ground state.", "r²SCAN leaves the 4f electron of trivalent Ce at the Fermi level, which can make an insulator a metal. A partly filled 4f shell has several states in r²SCAN, and a calculation can end in one that is up to 0.1 eV per atom above the lowest.", "With spin–orbit coupling a gap in r²SCAN+rVV10 is usually too narrow, so it needn't be nearer the real one than the gap without."], "caution": "Some of these results are doubtful; see the notes after them.", "values": {"electron_mass_mₑ": 32, "electron_masses_by_direction_mₑ": {"along b": 13, "at 2° from [101]": "over 50", "at 11° from [10−1]": "over 50"}, "electron_density_of_states_mass_mₑ": 27, "effective_density_of_conduction_states_at_300_K_per_cm3": 3.6e+21, "conduction_bottom_at": "zone-boundary point k = (0.5, 0.5, −0.5)", "distance_to_the_next_conduction_band_eV": 0.0, "hole_mass_mₑ": 0.69, "hole_masses_by_direction_mₑ": {"at 6° from the normal to the ab plane": 0.32, "at 6° from a": 1.7, "along b": 1.7}, "hole_density_of_states_mass_mₑ": 0.99, "effective_density_of_valence_states_at_300_K_per_cm3": 2.5e+19, "valence_top_at": "zone-boundary point k = (0, 0, 0.5)", "distance_to_the_next_valence_band_eV": 0.48}, "structure": {"cell": {"a": 6.958, "b": 4.153, "c": 8.014, "beta": 107.49}, "sites": [["Tl", "1a", 0, 0, 0], ["Tl", "1e", 0.5, 0.5, 0], ["Ce", "1f", 0, 0.5, 0.5], ["Mg", "1g", 0.5, 0, 0.5], ["Se", "2m", 0.2409, 0, 0.7074], ["Se", "2n", 0.2722, 0.5, 0.3017]], "relaxed_in": "r²SCAN+rVV10", "starting_structure": "a calculated one from the Alexandria database"}, "ground_state": {"method": "r²SCAN+rVV10", "program": "dft", "energy_above_hull_meV_per_atom": 33, "magnetic_order": "none"}, "notes_on_the_results": {"notes": ["Electrons, whose edge lies at the zone-boundary point k = (0.5, 0.5, −0.5): 13.0 mₑ along b, 60 at 2° from [101] and 610 at 11° from [10−1], with a harmonic mean of 31.6. Their density-of-states mass, with all bands and valleys, is 27.4 mₑ. At the edge's own wavevector, the next band lies 0.02 eV higher. Among the states within 0.1 eV of the edge, that vertical distance falls to zero.", "The gap of these bands, 0.40 eV, is well under HSE06's with spin–orbit coupling, 0.85, so their edges may be other states than the real ones, or have other shapes.", "The conduction band may be cerium's 4f, which r²SCAN misplaces.", "The remaining notes are on the crystal's structure and ground state.", "In r²SCAN+rVV10, a gap as narrow as this crystal's is often half the real one, or less.", "Its Ce comes out tetravalent, with no moment, which is doubtful in a compound without N, O, F or Cl: in our tests Ce was trivalent in all 30 such compounds that had a gap and a measured structure, though most of their formulas ask for that. So the real crystal, if it exists, may have moments on Ce, and then a narrower gap or none, whatever the method's usual error."], "on_the_method": {"known_error": "We have no test on bands as narrow as its electrons', whose masses depend strongly on the functional, and whose real carriers often hop as small polarons."}}, "run_times": {"this_property": ["r²SCAN+rVV10 single point with band energies, 6 runs (8 atoms, 100 k-points): from 7 s (bands at 53 k-points) to 23 s (bands at 320 k-points) on 16 vCPUs (Intel Xeon), summing to 89 s.", "r²SCAN+rVV10 single point with band energies (8 atoms, 100 k-points, bands at 1 k-point): 19 s on 4 vCPUs (Intel Xeon).", "BoltzTraP2, band interpolation and Boltzmann transport (8 atoms, 8 bands, 639 irreducible k-points): 34 s on 4 vCPUs (AMD EPYC).", "Together these used 27 vCPU-minutes."]}}